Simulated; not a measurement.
{"formula": "NaGaF4", "space_group": "Pbcn", "property": "relaxed structure and formation energy", "method": {"name": "r²SCAN", "program": "dft", "known_error": "On oxides and halides in our tests, it missed measured formation enthalpies by 0.07 eV per atom and volumes by 1% on average. Its competing phases and elements may have used any of our builds. Put on one zero, their energies agreed within 0.13 meV per atom in nine of ten, but about one magnetic run in fifty ended in another state."}, "notes": ["A learned potential took the relaxation's first steps, and DFT finished it. No distortion of lower symmetry was looked for, except any that an order of spins or orbitals brings, so the crystal may be unstable against one.", "The hull is built from a list of measured and predicted phases of these elements, in the same method. Most of those were relaxed by a learned potential and then loosely by DFT, which in a few left the potential's cell as it was.", "A label such as F1 counts that element's sites, in the structure's order.", "The formation energy is relative to bcc Na, α-Ga and F₂ molecules.", "The gap of a halide in r²SCAN is typically 25 to 35% too narrow, by our tests."], "values": {"formation_energy_eV_per_atom": -2.979, "energy_above_hull_meV_per_atom": 0, "cohesive_energy_eV_per_atom": 4.22, "band_gap_eV": 6.38, "gap_is_direct": true, "least_direct_gap_eV": 6.38, "density_g_per_cm3": 3.82, "volume_Å3_per_atom": 12.24, "magnetic_order": "none", "dimensions_of_bonding": 3, "is_polar": false, "nearest_neighbours_Å": {"Ga–F": 1.82, "Na–F": 2.2}, "neighbours": {"Na": "6 F (2 at 2.20, 2 at 2.25 and 2 at 2.45 Å)", "Ga": "6 F (2 at 1.82, 2 at 1.93 and 2 at 1.97 Å) [GaF₆ octahedron, angles 86 to 94°]", "F1": "1 Ga at 1.82 Å and 2 Na at 2.20 and 2.25 Å", "F2": "2 Ga at 1.93 and 1.97 Å (141° apart) and 1 Na at 2.45 Å"}, "shortest_distances_of_other_pairs_Å": {"Na–Ga": 3.33, "Na–Na": 3.67, "Ga–Ga": 3.67}, "lowest_mixture_of_other_formulas": [{"formula": "Na5Ga3F14", "space_group": "P2_1/c", "share_of_atoms": 0.733, "formation_energy_eV_per_atom": -2.998, "structure_is_from": "the Materials Project"}, {"formula": "GaF3", "space_group": "R-3c", "share_of_atoms": 0.267, "formation_energy_eV_per_atom": -2.903, "structure_is_from": "the Materials Project"}], "energy_above_that_mixture_meV_per_atom": -7}, "structure": {"cell": {"a": 4.854, "b": 5.517, "c": 10.967}, "sites": [["Na", "4a", 0, 0, 0], ["Ga", "4c", 0, 0.3433, 0.25], ["F", "8d", 0.1582, 0.3278, 0.1], ["F", "8d", 0.2467, 0.0851, 0.3094]], "relaxed_in": "r²SCAN", "before_relaxation": {"source": "a guess, made by putting other elements into another crystal's structure, and relaxing or resizing it with learned potentials", "space_group": "Pbcn", "cell": {"a": 4.872, "b": 5.498, "c": 10.949}, "sites": [["Na", "4a", 0, 0, 0], ["Ga", "4c", 0, 0.3449, 0.25], ["F", "8d", 0.1586, 0.3287, 0.0999], ["F", "8d", 0.2455, 0.085, 0.3103]]}}, "notes_on_the_results": {"notes": ["Through its 6 F, Na shares edges with 2 Ga, and corners with 4 Na (Na–F–Na 111°) and 4 Ga. Through its 6 F, Ga shares edges with 2 Na, and corners with 4 Na and 4 Ga (Ga–F–Ga 141°).", "Another structure of this formula, one built by analogy with a form of NaAlF₄, in space group Cmcm, lies 14 meV per atom above the crystal.", "The relaxed crystal is itself among the listed phases, one built by analogy with a form of NaCoF₄.", "No moments survive from a start with parallel spins.", "The band gap is direct, at Γ."]}, "run_times": {"relaxation_and_ground_state": ["The learned potential PET-MAD, first guess at the structure, which DFT may not use (24 atoms): 10 s on 4 vCPUs (Intel Xeon).", "r²SCAN single point (24 atoms, 36 k-points, spin-polarised): 24 s on 4 vCPUs (Intel Xeon).", "r²SCAN single point (24 atoms, 144 k-points): 8 s on 16 vCPUs (Intel Xeon).", "r²SCAN relaxation (24 atoms, 36 k-points, 5 steps): 4 s on 16 vCPUs (AMD EPYC).", "r²SCAN single point with band energies (24 atoms, 36 k-points, bands at 72 k-points): 6 s on 16 vCPUs (AMD EPYC).", "r²SCAN single point with band energies (24 atoms, 36 k-points, bands at 4 k-points): 13 s on 4 vCPUs (Intel Xeon).", "Together these used 7.9 vCPU-minutes."]}}